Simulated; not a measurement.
{"material": "P6₃/mmc Pt₂B(0001) on P6/mmm ZrB₂(10-11)", "family": "joints between two conductors", "design": {"substrate": "ZrB2", "film": "Pt2B", "fit": 1}, "method": "One abrupt interface between two stoichiometric slabs in vacuum, at 0 K, with the film strained to the substrate. Indices are on the axes of each space group's standard setting. Each crystal was relaxed beforehand in r²SCAN+rVV10 in VASP. The learned potential PET-MAD ranked its faces and endings, and with D3 chose the arrangement, and but for magnetic metals and some other magnets set the film's thinning and inner displacements and each slab's far face, which DFT holds as they are. r²SCAN+rVV10 in our DFT code (PAW, 480 eV, dipole correction) relaxed up to 6 Å on each side of the interface, and the same atoms of each slab alone, for up to three pairs of endings. The values are those of the pair with the highest work of separation less the cost of its two cuts, which is the potential's less what the bare slabs gain in DFT.", "check_against_measurements": {"summary": "The works were compared with published values for 30 pairs. The 6 pairs of solid elements, whose values rest on estimated surface energies, were 0.27 J/m² off (root mean square), but the 24 of a metal on a carbide, nitride or boride, mostly measured as liquid drops and then raised by 28% (the median by which the solid metals' calculated surface energies exceed their liquids' measured surface tensions), were 1.3 J/m² too high on average, and their differences hardly beat predicting none (1.15 against 1.26 J/m²). The work functions of 41 faces, nearly all of elements, were 0.31 eV off, and 0.11 eV too low on average. Works between other compounds, and the distance, are unchecked. About a fifth of the library was added after this comparison: most of its magnets, ordered alloys and semimetals, every crystal of over 24 atoms, and those with Pr, Nd or a noble gas.", "properties": {"work of separation": {"bar": "missed, with an error in a change of 1.18 J/m², against a bar of 0.45 and 1.44 for predicting no change", "least_change_taken_as_resolved": "1.45 J/m²"}, "contact potential": {"bar": "missed, with an error in a change of 0.41 eV, against a bar of 0.30 and 0.82 for predicting no change", "least_change_taken_as_resolved": "0.45 eV"}}}, "warnings": ["Nothing tests how far the two crystals would react in time, or whether this interface could be grown. Other faces, endings or oxygen contents can give very different values."], "caution": "Some of these results are doubtful; see the notes after them.", "substrate": {"formula": "ZrB2", "space_group": "P6/mmm", "lattice_lengths_A": [3.165, 3.165, 3.547], "face": "(10-11)", "cells_in_the_ending": 1, "outer_planes_before_relaxing": "B, Zr at 0.4 Å, B at 0.7 Å, B at 2.2 Å", "on_the_relaxed_bare_face": "each element's outermost atom lies at a depth of 0.0 Å for B and 0.2 Å for Zr", "bare_work_function_eV": 4.14}, "film": {"formula": "Pt2B", "space_group": "P6_3/mmc", "lattice_lengths_A": [2.923, 2.923, 10.326], "face": "(0001)", "cells_in_the_ending": 1, "outer_planes_before_relaxing": "Pt, B at 1.4 Å, Pt at 2.8 Å", "on_the_relaxed_bare_face": "each element's outermost atom lies at a depth of 0.0 Å for Pt and 1.3 Å for B", "note": "The lattice lengths are the unstrained crystal's, and the bare levels the strained film's.", "bare_work_function_eV": 5.31}, "fit": "9 cells of Pt₂B(0001) on 5 of ZrB₂(10-11), with [2-1-10] along [10-1-2], in 70.9 Å² and 171 atoms; the film is strained by +4.2% and +2.2% in the plane and −2.7% along its normal", "values": {"work_of_separation_J_per_m2": 4.15, "shortest_distance_across_A": 2.09, "contact_potential_eV": 1.17}, "standard_errors": {}, "definitions": {"work_of_separation_J_per_m2": "The energy to part the interface into two relaxed slabs, with the film still strained.", "shortest_distance_across_A": "The shortest distance between an atom of the substrate and one of the film.", "contact_potential_eV": "The film's work function less the substrate's, on the bare faces that join."}, "search": ["the learned potential PET-MAD, with D3's dispersion, relaxed 32 placings, and has a work of separation of 4.13 J/m² for this one", "ZrB₂ ends, before relaxing and in one cell of its face, in B, Zr at 0.4 Å, B at 0.7 Å, B at 2.2 Å", "Pt₂B ends, before relaxing and in one cell of its face, in Pt, B at 1.4 Å, Pt at 2.8 Å"], "other_endings": [], "bonding": "shortest distance across 2.09 Å (Pt–B, the film's atom first); contacts within 1.17 times their covalent radii and 0.7 Å of both atoms' shortest: Pt–B 12.7 per nm² at 2.09–2.54 Å, Pt–Zr 12.7 per nm² at 2.70–3.11 Å", "structure": {"cell_A": [[0.0, 8.965, 0.0], [-7.911, -4.483, 0.0], [0.0, 0.0, 40.32]], "symbols": "B Zr B B Zr B B Zr B B Zr B B Zr B B Zr B B Zr B B Zr B B Zr B B Zr B B Zr B B Zr B B Zr B B Zr B B Zr B B Zr B B Zr B B Zr B B Zr B B Zr B B Zr B B Zr B B Zr B B Zr B B Zr B B Zr B B Zr B B Zr B B Zr B B Zr B Pt B Pt Pt B Pt Pt B Pt Pt B Pt Pt B Pt Pt B Pt Pt B Pt Pt B Pt Pt B Pt Pt B Pt Pt B Pt Pt B Pt Pt B Pt Pt B Pt Pt B Pt Pt B Pt Pt B Pt Pt B Pt Pt B Pt Pt B Pt Pt B Pt Pt B Pt Pt B Pt Pt B Pt Pt B Pt Pt B Pt Pt B Pt", "substrate_atoms": 90, "positions_from_the_learned_potential_A": [[-6.33, 2.47, 7.13], [-4.75, 0.57, 7.38], [-4.75, 3.08, 7.61], [-4.75, 4.23, 9.16], [-6.33, 2.26, 9.56], [-4.75, 0.31, 9.86], [-4.75, 1.42, 11.33], [-4.75, 3.95, 11.69], [-6.33, 1.98, 12.05], [-6.33, 3.09, 13.49], [-4.75, 1.12, 13.85], [-4.74, 3.65, 14.21], [-6.33, 0.28, 15.68], [-6.33, 2.81, 15.99], [-4.75, 0.83, 16.38], [-4.74, 1.97, 17.78], [-6.38, 0.07, 18.26], [-6.32, 2.51, 18.38], [-3.16, 2.47, 7.13], [-1.58, 0.57, 7.38], [-1.58, 3.08, 7.61], [-1.58, 4.23, 9.16], [-3.16, 2.26, 9.56], [-1.58, 0.31, 9.86], [-1.58, 1.42, 11.33], [-1.58, 3.95, 11.69], [-3.16, 1.98, 12.05], [-3.16, 3.09, 13.49], [-1.58, 1.12, 13.84], [-1.59, 3.65, 14.21], [-3.17, 0.28, 15.66], [-3.17, 2.8, 16.01], [-1.58, 0.83, 16.37], [-1.59, 1.96, 17.77], [-3.16, -0.01, 18.19], [-3.16, 2.45, 18.55], [-4.75, -2.01, 7.13], [-3.16, 5.05, 7.38], [-3.16, -1.4, 7.61], [-3.16, -0.26, 9.16], [-4.75, -2.22, 9.56], [-3.16, 4.79, 9.86], [-3.16, 5.9, 11.33], [-3.16, -0.53, 11.69], [-4.75, -2.51, 12.05], [-4.75, -1.39, 13.49], [-3.16, 5.61, 13.85], [-3.17, -0.84, 14.22], [-4.75, 4.76, 15.66], [-4.75, -1.68, 16.01], [-3.17, 5.32, 16.38], [-3.17, 6.49, 17.74], [-4.75, 4.49, 18.18], [-4.8, -1.93, 18.49], [-7.91, -2.01, 7.13], [-6.33, 5.05, 7.38], [-6.33, -1.4, 7.61], [-6.33, -0.26, 9.16], [-0.0, 2.26, 9.56], [-6.33, 4.79, 9.86], [-6.33, -3.06, 11.33], [-6.33, -0.53, 11.69], [-7.91, -2.51, 12.05], [-0.0, 3.09, 13.49], [-6.33, -3.36, 13.84], [-6.33, -0.83, 14.22], [-7.91, -4.2, 15.67], [-0.0, 2.81, 15.99], [-6.32, 5.33, 16.36], [-6.33, -2.5, 17.78], [-7.87, -4.41, 18.21], [-0.01, 2.52, 18.35], [-1.58, 6.95, 7.13], [-7.91, 0.57, 7.38], [-7.91, 3.08, 7.61], [-7.91, 4.23, 9.16], [-1.58, 6.75, 9.56], [-0.0, 4.79, 9.86], [-7.91, 1.42, 11.33], [-7.91, 3.95, 11.69], [-1.58, 6.46, 12.05], [-1.58, 7.58, 13.49], [-7.91, 1.12, 13.85], [-7.91, 3.65, 14.21], [-1.58, 4.76, 15.66], [-1.57, 7.28, 16.02], [-0.0, 5.33, 16.37], [-7.91, 1.98, 17.8], [-1.59, 4.49, 18.16], [-1.53, 7.05, 18.51], [-3.42, 0.94, 33.19], [-2.52, -0.54, 31.92], [-3.41, 0.96, 30.49], [-2.51, -0.53, 28.19], [-3.41, 0.96, 26.85], [-2.51, -0.53, 25.5], [-3.48, 1.01, 23.35], [-2.57, -0.32, 22.04], [-3.43, 1.08, 20.66], [-3.42, 3.93, 33.19], [-2.52, 2.44, 31.92], [-3.41, 3.94, 30.49], [-2.51, 2.46, 28.19], [-3.41, 3.95, 26.85], [-2.51, 2.46, 25.5], [-3.42, 3.98, 23.14], [-2.45, 2.4, 22.12], [-3.09, 3.64, 20.45], [-3.42, 6.92, 33.19], [-2.52, 5.43, 31.92], [-3.41, 6.93, 30.49], [-2.51, 5.45, 28.19], [-3.41, 6.94, 26.85], [-2.51, 5.45, 25.5], [-3.3, 6.92, 22.88], [-2.41, 5.33, 21.8], [-3.16, 6.22, 19.89], [-0.78, 2.44, 33.19], [-7.79, -3.53, 31.92], [-0.78, 2.45, 30.49], [-7.79, -3.52, 28.19], [-0.77, 2.46, 26.85], [-7.79, -3.52, 25.5], [-0.66, 2.38, 23.1], [-7.9, -3.65, 21.56], [-0.3, 2.63, 20.41], [-0.78, 5.43, 33.19], [-7.79, -0.54, 31.92], [-0.78, 5.44, 30.49], [-7.79, -0.53, 28.19], [-0.77, 5.45, 26.85], [-7.79, -0.53, 25.5], [-0.78, 5.47, 23.26], [-7.75, -0.5, 22.0], [-0.51, 5.39, 20.57], [-0.78, 8.41, 33.19], [-7.79, 2.44, 31.92], [-0.78, 8.43, 30.49], [-7.79, 2.46, 28.19], [-0.77, 8.43, 26.85], [-7.79, 2.46, 25.5], [-0.75, 8.46, 23.14], [-7.76, 2.48, 21.97], [-1.16, 8.15, 20.5], [-6.06, -0.55, 33.19], [-5.16, -2.04, 31.92], [-6.05, -0.54, 30.49], [-5.15, -2.02, 28.19], [-6.04, -0.53, 26.85], [-5.15, -2.03, 25.5], [-6.0, -0.46, 23.11], [-5.23, -2.18, 22.25], [-5.14, -0.96, 20.5], [-6.06, 2.44, 33.19], [-5.16, 0.95, 31.92], [-6.05, 2.45, 30.49], [-5.15, 0.96, 28.19], [-6.04, 2.46, 26.85], [-5.15, 0.96, 25.5], [-6.02, 2.43, 23.19], [-5.28, 0.97, 21.68], [-6.13, 2.59, 20.49], [-6.06, 5.43, 33.19], [-5.16, 3.94, 31.92], [-6.05, 5.44, 30.49], [-5.15, 3.95, 28.19], [-6.04, 5.45, 26.85], [-5.15, 3.95, 25.5], [-6.12, 5.33, 23.32], [-5.14, 3.96, 21.93], [-5.98, 5.38, 20.61]], "relaxed_positions_A": [[-6.33, 2.47, 7.13], [-4.75, 0.57, 7.38], [-4.75, 3.08, 7.61], [-4.75, 4.23, 9.16], [-6.33, 2.26, 9.56], [-4.75, 0.31, 9.86], [-4.75, 1.42, 11.33], [-4.75, 3.95, 11.69], [-6.33, 1.98, 12.05], [-6.33, 3.09, 13.49], [-4.75, 1.13, 13.85], [-4.74, 3.65, 14.21], [-6.33, 0.29, 15.69], [-6.33, 2.82, 16.0], [-4.75, 0.84, 16.4], [-4.75, 1.98, 17.78], [-6.38, 0.06, 18.3], [-6.32, 2.54, 18.38], [-3.16, 2.47, 7.13], [-1.58, 0.57, 7.38], [-1.58, 3.08, 7.61], [-1.58, 4.23, 9.16], [-3.16, 2.26, 9.56], [-1.58, 0.31, 9.86], [-1.58, 1.42, 11.33], [-1.58, 3.95, 11.69], [-3.16, 1.98, 12.05], [-3.16, 3.09, 13.49], [-1.58, 1.13, 13.85], [-1.58, 3.66, 14.21], [-3.17, 0.28, 15.68], [-3.17, 2.8, 16.02], [-1.58, 0.84, 16.39], [-1.59, 1.98, 17.78], [-3.16, -0.01, 18.22], [-3.17, 2.48, 18.56], [-4.75, -2.01, 7.13], [-3.16, 5.05, 7.38], [-3.16, -1.4, 7.61], [-3.16, -0.26, 9.16], [-4.75, -2.22, 9.56], [-3.16, 4.79, 9.86], [-3.16, 5.9, 11.33], [-3.16, -0.53, 11.69], [-4.75, -2.51, 12.05], [-4.75, -1.39, 13.49], [-3.16, 5.61, 13.86], [-3.16, -0.83, 14.22], [-4.75, 4.77, 15.67], [-4.76, -1.67, 16.04], [-3.17, 5.33, 16.39], [-3.17, 6.51, 17.77], [-4.75, 4.49, 18.19], [-4.77, -1.92, 18.51], [-7.91, -2.01, 7.13], [-6.33, 5.05, 7.38], [-6.33, -1.4, 7.61], [-6.33, -0.26, 9.16], [-0.0, 2.26, 9.56], [-6.33, 4.79, 9.86], [-6.33, -3.06, 11.33], [-6.33, -0.53, 11.69], [-7.91, -2.51, 12.05], [0.0, 3.09, 13.49], [-6.33, -3.36, 13.85], [-6.32, -0.83, 14.21], [-7.91, -4.2, 15.68], [-0.0, 2.82, 16.0], [-6.32, 5.34, 16.37], [-6.32, -2.49, 17.8], [-7.86, -4.4, 18.22], [-0.01, 2.55, 18.36], [-1.58, 6.95, 7.13], [-7.91, 0.57, 7.38], [-7.91, 3.08, 7.61], [-7.91, 4.23, 9.16], [-1.58, 6.75, 9.56], [-0.0, 4.79, 9.86], [-7.91, 1.42, 11.33], [-7.91, 3.95, 11.69], [-1.58, 6.46, 12.05], [-1.58, 7.58, 13.49], [-7.91, 1.13, 13.85], [-7.91, 3.66, 14.21], [-1.58, 4.77, 15.67], [-1.58, 7.29, 16.04], [-0.0, 5.33, 16.39], [-7.92, 1.98, 17.82], [-1.6, 4.48, 18.16], [-1.54, 7.06, 18.53], [-3.44, 0.88, 33.19], [-2.54, -0.61, 31.92], [-3.43, 0.89, 30.5], [-2.53, -0.59, 28.2], [-3.42, 0.9, 26.85], [-2.53, -0.59, 25.5], [-3.47, 1.0, 23.37], [-2.51, -0.34, 22.1], [-3.36, 1.08, 20.68], [-3.44, 3.87, 33.19], [-2.54, 2.38, 31.92], [-3.43, 3.88, 30.5], [-2.53, 2.39, 28.2], [-3.42, 3.89, 26.85], [-2.53, 2.39, 25.5], [-3.43, 4.02, 23.15], [-2.42, 2.43, 22.22], [-3.15, 3.63, 20.48], [-3.44, 6.86, 33.19], [-2.54, 5.37, 31.92], [-3.43, 6.87, 30.5], [-2.53, 5.38, 28.2], [-3.42, 6.88, 26.85], [-2.53, 5.38, 25.5], [-3.3, 6.94, 22.98], [-2.42, 5.36, 21.85], [-3.1, 6.23, 19.99], [-0.8, 2.37, 33.19], [-7.81, -3.6, 31.92], [-0.79, 2.39, 30.5], [-7.8, -3.58, 28.2], [-0.79, 2.39, 26.85], [-7.81, -3.58, 25.5], [-0.59, 2.41, 23.11], [-7.87, -3.63, 21.68], [-0.38, 2.6, 20.41], [-0.8, 5.36, 33.19], [-7.81, -0.61, 31.92], [-0.79, 5.38, 30.5], [-7.8, -0.59, 28.2], [-0.79, 5.38, 26.85], [-7.81, -0.59, 25.5], [-0.78, 5.44, 23.2], [-7.71, -0.5, 21.93], [-0.43, 5.4, 20.49], [-0.8, 8.35, 33.19], [-7.81, 2.38, 31.92], [-0.79, 8.36, 30.5], [-7.8, 2.39, 28.2], [-0.79, 8.37, 26.85], [-7.81, 2.39, 25.5], [-0.71, 8.44, 23.17], [-7.73, 2.45, 22.03], [-1.11, 8.18, 20.52], [-6.07, -0.61, 33.19], [-5.17, -2.1, 31.92], [-6.07, -0.6, 30.5], [-5.16, -2.09, 28.2], [-6.06, -0.59, 26.85], [-5.17, -2.09, 25.5], [-5.99, -0.42, 23.07], [-5.21, -2.15, 22.28], [-5.09, -0.92, 20.5], [-6.07, 2.37, 33.19], [-5.17, 0.89, 31.92], [-6.07, 2.39, 30.5], [-5.16, 0.9, 28.2], [-6.06, 2.39, 26.85], [-5.17, 0.9, 25.5], [-5.94, 2.44, 23.16], [-5.24, 1.0, 21.66], [-6.14, 2.62, 20.49], [-6.07, 5.36, 33.19], [-5.17, 3.88, 31.92], [-6.07, 5.38, 30.5], [-5.16, 3.89, 28.2], [-6.06, 5.38, 26.85], [-5.17, 3.89, 25.5], [-6.09, 5.31, 23.28], [-5.11, 3.98, 21.86], [-6.0, 5.45, 20.55]], "largest_force_eV_per_A": 0.064}, "notes_on_the_results": {"warnings": ["The crystals have begun to react or mix, and the values include that. These atoms have lost at least half of their shortest bonds to their own crystal, and are bonded to the other: 1 Pt of Pt₂B (from B to B)."]}, "run_times": ["structure search with the learned potential PET-MAD and D3 (171 atoms): 238 s on 16 vCPUs (AMD EPYC).", "r²SCAN+rVV10 relaxation of a slab in our DFT code, 3 runs (81 to 171 atoms): 69 to 336 s each on 16 vCPUs (AMD EPYC).", "r²SCAN+rVV10 single point of a slab in our DFT code, 3 runs (81 to 171 atoms): 45 to 338 s each on 16 vCPUs (AMD EPYC)."]}